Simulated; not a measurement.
{"formula": "TiFeP", "space_group": "P2_1/m", "property": "plasma frequency and Fermi velocity", "method": {"name": "r²SCAN", "program": "The DFT code and BoltzTraP2 26.3.1", "known_error": "In our tests on 28 metals, its plasma frequencies missed the measured ones by 13% in the median and were mostly too high, most of all in the magnets Fe and FeSn, at 1.7 and 2.6 times the measured."}, "notes": ["BoltzTraP2 interpolated the bands from 670 irreducible k-points. The sums over the Fermi surface are at 300 K, without spin–orbit coupling. The plasma frequency is Drude's, unscreened. All electrons are taken to have one mean free path λ, which isn't calculated. Correlations that make electrons heavier are left out.", "These are the figures of the magnetic order that is given, and can change much with that order.", "The remaining notes are on the crystal's structure and ground state.", "r²SCAN puts the magnetic metals Cr, Fe and Co too low in energy beside many of their compounds, so one that has been made can seem unstable, most of all where that element is among its competing phases.", "r²SCAN can give a metal moments that are too large, or that the real one lacks, and can choose the wrong order."], "structure": {"cell": {"a": 6.193, "b": 3.417, "c": 10.655, "beta": 90.15}, "sites": [["Ti", "2e", 0.032, 0.25, 0.2139], ["Ti", "2e", 0.536, 0.25, 0.1164], ["Ti", "2e", 0.6497, 0.25, 0.4173], ["Fe", "2e", 0.009, 0.25, 0.5878], ["Fe", "2e", 0.1371, 0.25, 0.957], ["Fe", "2e", 0.633, 0.25, 0.706], ["P", "2e", 0.2455, 0.25, 0.4178], ["P", "2e", 0.2645, 0.25, 0.7513], ["P", "2e", 0.7564, 0.25, 0.9141]], "relaxed_in": "r²SCAN", "starting_structure": "a calculated one from the Alexandria database"}, "values": {"plasma_frequency_eV": 1.9, "rms_fermi_velocity_1e5_m_per_s": 1.88, "resistivity_times_mean_free_path_1e-16_ohm_m2": 27.9, "lowest_plasma_frequency_eV": 1.55, "highest_plasma_frequency_eV": 2.25, "resistivity_times_mean_free_path_along_best_axis_1e-16_ohm_m2": 20.4, "resistivity_times_mean_free_path_along_worst_axis_1e-16_ohm_m2": 39.4, "spin_polarisation_of_current_percent": -14}, "ground_state": {"method": "r²SCAN", "program": "dft", "energy_above_hull_meV_per_atom": 21, "magnetic_order": "ferrimagnetic"}, "notes_on_the_results": {"notes": ["The plasma frequency is 2.25 eV along b, 1.84 at 13° from the normal to the bc plane and 1.55 at 13° from c, with a root mean square of 1.90.", "The resistivity times λ is 20.4 × 10⁻¹⁶ Ω m² along b, 30.2 at 7° from the normal to the bc plane and 39.4 at 7° from c, with a harmonic mean of 27.9.", "The mean plasma frequency is 1.25 eV for the majority spin and 1.43 eV for the minority spin, which add in squares. In these sums the two spins have 0.18 and 0.31 states per eV and atom, with root-mean-square velocities of 2.02 and 1.79 × 10⁵ m/s. With one relaxation time, the current's spin polarisation is 14%, in favour of the minority spin.", "The remaining notes are on the crystal's structure and ground state.", "The crystal lies 21 meV per atom above another structure of this formula, one from the Materials Project in space group P-62m."]}, "run_times": {"this_property": ["r²SCAN single point with band energies, 6 runs (18 atoms, 396 k-points, spin-polarised): from 73 s to 1.8 min (both of those: bands at 335 k-points) on 16 vCPUs (Intel Xeon), summing to 8.7 min.", "BoltzTraP2, band interpolation and Boltzmann transport, 3 runs (18 atoms): from 4 s (18 bands, 104 irreducible k-points) to 6 s (19 bands, 670 irreducible k-points) on 4 vCPUs (AMD EPYC), summing to 15 s.", "Together these used 2.3 vCPU-hours."]}}